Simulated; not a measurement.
{"formula": "KPuO2(CO3)", "space_group": "P6_3/mmc", "property": "band gap", "method": {"name": "HSE06, without phonons or spin–orbit coupling", "program": "dft", "known_error": "We have no test on such magnets, and in our tests on four magnetic dioxides of actinides HSE06 missed the measured gap by 0.3 eV on average."}, "notes": ["Whether the gap is direct is judged in the zone of the magnetic cell, which is twice as large as the crystal's primitive cell and folds its bands.", "Spin–orbit coupling, which is left out, splits a partly filled f shell, and may change this gap markedly.", "The remaining notes are on the crystal's structure and ground state.", "A partly filled 5f shell has several states in r²SCAN, and a calculation can end in one that is up to 0.1 eV per atom above the lowest, with another gap and another ranking of the magnetic orders.", "r²SCAN puts the filled 5f levels of plutonium too high and the empty ones too low, so the real gap may be much wider than r²SCAN's, as it was by 1.5 to 2 eV in our tests of three dioxides.", "r²SCAN can choose the wrong magnetic order, or give one to a crystal that really has none."], "caution": "The crystal's structure or ground state is in some doubt; see the notes after the results.", "structure": {"cell": {"a": 5.093, "c": 9.94}, "sites": [["K", "2a", 0, 0, 0], ["Pu", "2c", "1/3", "2/3", 0.25], ["C", "2d", "1/3", "2/3", 0.75], ["O", "4f", "1/3", "2/3", 0.0692], ["O", "6h", 0.8122, 0.6244, 0.25]], "relaxed_in": "r²SCAN", "starting_structure": "a measured one from the Crystallography Open Database"}, "values": {"band_gap_eV": 4.54, "gap_type": "indirect", "least_direct_gap_eV": 4.61, "band_gap_with_spin_orbit_eV": null}, "ground_state": {"method": "r²SCAN", "program": "dft", "energy_above_hull_meV_per_atom": 0, "band_gap_eV": 2.12, "band_gap_with_spin_orbit_eV": 1.76, "magnetic_order": "antiferromagnetic"}, "notes_on_the_results": {"notes": ["HSE06 with spin–orbit coupling isn't set up here for magnets. The change that the coupling makes in r²SCAN would leave a gap of 4.18 eV, but what it does to this partly filled shell there needn't hold in HSE06.", "The remaining notes are on the crystal's structure and ground state.", "The ground state's moments on plutonium are the spins alone, without the orbital moments that spin–orbit coupling brings. The real moments on plutonium, and their order, may be quite different, or they may vanish."]}, "run_times": {"this_property": ["HSE06 single point, 2 runs (32 atoms, 16 k-points, spin-polarised): 5.0 to 5.2 min each on 16 vCPUs (AMD EPYC).", "PBEsol+U single point, 2 runs (32 atoms, 8 k-points, spin-polarised): 15 to 21 s each on 4 vCPUs (AMD EPYC).", "PBEsol+U search for the lowest filling of the orbitals (32 atoms, 8 k-points, spin-polarised, light settings): 68 s on 4 vCPUs (AMD EPYC).", "Together these used 2.8 vCPU-hours."]}}